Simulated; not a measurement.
{"formula": "C4H12Cl2CoN20", "space_group": "P4nc", "property": "magnetic ground state among collinear orders", "method": {"name": "r²SCAN+rVV10", "program": "dft", "known_error": "On insulators without a U in our tests, it told rightly whether a magnet has a net moment or is an antiferromagnet in 124 of 135, missed measured ordered moments by 0.4 μB on average, and gave an order to 9 of 22 that really have none. Its competing phases and elements may have used any of our builds. Put on one zero, their energies agreed within 0.13 meV per atom in nine of ten, but about one magnetic run in fifty ended in another state."}, "notes": ["The moments are spins alone, and a site's is that within a sphere whose radius is about 0.4 of its atom's shortest bond.", "A label such as Cl1 counts that element's sites, in the structure's order.", "Without a U, the gap in r²SCAN+rVV10 of a compound with moments on an open d shell can be several times too narrow."], "caution": "Some of these results are doubtful; see the notes after them.", "values": {"magnetic_order": "antiferromagnetic", "kind_of_order_is_decided_in_this_method": true, "net_moment_μB_per_formula_unit": 0.0, "site_moments_μB": {"Co": [0.86, -0.86], "Cl1": [0.05, -0.05]}, "list_of_orders": [{"order": "the ground state's order (spins opposed in half of the Co–Co pairs at 7.87 Å)", "energy_meV_per_magnetic_atom": -4.7}, {"order": "parallel spins", "energy_meV_per_magnetic_atom": 0}, {"order": "spins opposed in all of the Co–Co pairs at 7.87 Å", "energy_meV_per_magnetic_atom": 0.0}, {"order": "no moments", "energy_meV_per_magnetic_atom": 685}]}, "structure": {"cell": {"a": 9.345, "c": 8.552}, "sites": [["Co", "2a", 0, 0, -0.0047], ["C", "8c", 0.2194, 0.2246, 0.0652], ["N", "8c", 0.0638, 0.2857, 0.8885], ["N", "8c", 0.1087, 0.3502, 0.3996], ["N", "8c", 0.1024, 0.179, 0.9884], ["N", "8c", 0.144, 0.253, 0.5094], ["N", "8c", 0.1547, 0.7023, 0.1705], ["H", "8c", 0.0671, 0.7451, 0.2219], ["H", "8c", 0.0779, 0.1702, 0.5398], ["H", "8c", 0.1205, 0.7034, 0.7279], ["Cl", "2a", 0, 0, 0.2906], ["Cl", "2a", 0, 0, 0.6884]], "relaxed_in": "r²SCAN+rVV10", "starting_structure": "a measured one from the Crystallography Open Database"}, "ground_state": {"method": "r²SCAN+rVV10", "program": "dft", "energy_above_hull_meV_per_atom": 201}, "notes_on_the_results": {"notes": ["By their coarse meshes of k-points, the list's energies can be several meV off.", "Its volume ends 6% smaller than in the measured structure from which it began. The calculation leaves out thermal and zero-point expansion.", "An atom of Co has a shortest bond of 1.93 Å, against 2.13 in the starting structure. So it may have ended in a lower spin state than the real crystal's, and then the structure, moments and gap aren't the real one's.", "Spins are opposed in half of the Co–Co pairs at 7.87 Å and in all at 8.55 Å. The spins form alternating (101) layers, 6.3 Å apart. With its spins parallel, the net moment is 1.00 μB per formula unit, which counts the spin outside the spheres too.", "This is the lowest state found from seven collinear starts. The list's distances and energies, per Co, are from rougher runs with fewer k-points, on the structure relaxed from parallel spins. With the full k-points, and relaxed only where that promised a gain, this state lies 4.7 meV per Co below parallel spins. Relaxing this order promised next to no gain, so its structure is the one to which the parallel start relaxed. In the list, the state at +685 is a metal."]}}